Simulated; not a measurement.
{"series": "Core levels of the products of the adsorption of compounds of Ta on α-cristobalite SiO₂(101) with 4.9 single silanols per nm²", "what_changes": "the ligands", "about": "These values are gathered from the members' own records, and the series may have further members that aren't given here. A pair of members is compared in the methods that have both. The methods disagree on it if two put it in opposite orders, each by more than any stated margin, and it's otherwise too close to tell if one is within that margin. Signs are counted likewise. A percentage is null where the mean size is within the margin. Agreement between methods doesn't show that they're right.", "quantities": [{"quantity": "Ta 4f7/2 binding energy from the clean face's vacuum level, in eV", "methods_and_checks": ["Plane-wave PAW DFT in VASP 6.6.1, as the difference of total energies with and without a core hole, corrected on a surface for the hole's periodic images. Each functional takes the same structure, which r²SCAN+rVV10 in our DFT code relaxed, mostly from a learned potential's proposal. Each element's binding energies are tied to one measured line, so the functionals' agreement on their size shows little, and it's their changes between members that test them. The runs have a frozen core, and on our test molecules r²SCAN's 2p shifts of Al, Si, P and S were on average 6 to 7% larger than all-electron PySCF's, by up to 0.6 eV, and some metals' were off by as large a share or more. A small shift whose initial- and final-state parts nearly cancel can be off by a larger one. A member with unlike atoms of an element gives the sort that its note names. Unless the quantity names an element, that atom can be of another element from one member to the next, as the one that binds comes first. Outside metals each face has its own zero, its vacuum level, so a change of binding energy between faces includes that of their potentials, and spectra wouldn't show it as it stands. Members can differ in their site and coverage, and their own records have the known errors."], "members": [{"member": "Ta(NtBu)(NMe2)3", "note": "4f7/2 of Ta in C10H29N4Ta, bonded to 4 N, and to O of the surface; its sort is unchecked against measurements", "r²SCAN": 30.51, "HSE06": 30.43, "PBEsol": 30.04}, {"member": "Ta(NMe2)5", "note": "4f7/2 of Ta in C10H31N5Ta, bonded to 5 N, and to O of the surface; its sort is unchecked against measurements", "r²SCAN": 30.41, "HSE06": 30.43, "PBEsol": 29.84}], "agreement": {"margin": 0.1, "all methods": {"on_each_member's_sign": {"agree": 2, "disagree": 0}, "on_each_pair's_order": {"agree": 0, "disagree": 0, "too_close_to_tell": 1}}, "HSE06 against r²SCAN": {"on_each_member's_sign": {"agree": 2, "disagree": 0}, "on_each_pair's_order": {"agree": 0, "disagree": 0, "too_close_to_tell": 1}, "mean_difference": -0.03, "mean_absolute_difference_as_percent_of_the_mean_size": 0.2, "mean_absolute_difference_in_changes_between_members_as_percent_of_their_mean_size": 100.0}, "PBEsol against r²SCAN": {"on_each_member's_sign": {"agree": 2, "disagree": 0}, "on_each_pair's_order": {"agree": 0, "disagree": 0, "too_close_to_tell": 1}, "mean_difference": -0.52, "mean_absolute_difference_as_percent_of_the_mean_size": 1.7, "mean_absolute_difference_in_changes_between_members_as_percent_of_their_mean_size": 100.0}}}, {"quantity": "shift of the named atom's line from the free molecule's, in eV", "methods_and_checks": ["Plane-wave PAW DFT in VASP 6.6.1, as the difference of total energies with and without a core hole, corrected on a surface for the hole's periodic images. Each functional takes the same structure, which r²SCAN+rVV10 in our DFT code relaxed, mostly from a learned potential's proposal. Each element's binding energies are tied to one measured line, so the functionals' agreement on their size shows little, and it's their changes between members that test them. The runs have a frozen core, and on our test molecules r²SCAN's 2p shifts of Al, Si, P and S were on average 6 to 7% larger than all-electron PySCF's, by up to 0.6 eV, and some metals' were off by as large a share or more. A small shift whose initial- and final-state parts nearly cancel can be off by a larger one. A member with unlike atoms of an element gives the sort that its note names. Unless the quantity names an element, that atom can be of another element from one member to the next, as the one that binds comes first. Outside metals each face has its own zero, its vacuum level, so a change of binding energy between faces includes that of their potentials, and spectra wouldn't show it as it stands. Members can differ in their site and coverage, and their own records have the known errors."], "members": [{"member": "Ta(NtBu)(NMe2)3", "note": "4f7/2 of Ta in C10H29N4Ta, bonded to 4 N, and to O of the surface; counted from free Ta(NtBu)(NMe2)3's Ta bonded to 4 N; its sort is unchecked against measurements", "r²SCAN": 1.5, "HSE06": 1.53, "PBEsol": 1.43}, {"member": "Ta(NMe2)5", "note": "4f7/2 of Ta in C10H31N5Ta, bonded to 5 N, and to O of the surface; counted from free Ta(NMe2)5's Ta bonded to 5 N; its sort is unchecked against measurements", "r²SCAN": 1.03, "HSE06": 1.09, "PBEsol": 0.95}], "agreement": {"margin": 0.1, "all methods": {"on_each_member's_sign": {"agree": 2, "disagree": 0}, "on_each_pair's_order": {"agree": 1, "disagree": 0}}, "HSE06 against r²SCAN": {"on_each_member's_sign": {"agree": 2, "disagree": 0}, "on_each_pair's_order": {"agree": 1, "disagree": 0}, "mean_difference": 0.045, "mean_absolute_difference_as_percent_of_the_mean_size": 3.6, "mean_absolute_difference_in_changes_between_members_as_percent_of_their_mean_size": 6.4}, "PBEsol against r²SCAN": {"on_each_member's_sign": {"agree": 2, "disagree": 0}, "on_each_pair's_order": {"agree": 1, "disagree": 0}, "mean_difference": -0.075, "mean_absolute_difference_as_percent_of_the_mean_size": 5.9, "mean_absolute_difference_in_changes_between_members_as_percent_of_their_mean_size": 2.1}}}, {"quantity": "N 1s binding energy from the clean face's vacuum level, in eV", "methods_and_checks": ["Plane-wave PAW DFT in VASP 6.6.1, as the difference of total energies with and without a core hole, corrected on a surface for the hole's periodic images. Each functional takes the same structure, which r²SCAN+rVV10 in our DFT code relaxed, mostly from a learned potential's proposal. Each element's binding energies are tied to one measured line, so the functionals' agreement on their size shows little, and it's their changes between members that test them. The runs have a frozen core, and on our test molecules r²SCAN's 2p shifts of Al, Si, P and S were on average 6 to 7% larger than all-electron PySCF's, by up to 0.6 eV, and some metals' were off by as large a share or more. A small shift whose initial- and final-state parts nearly cancel can be off by a larger one. A member with unlike atoms of an element gives the sort that its note names. Unless the quantity names an element, that atom can be of another element from one member to the next, as the one that binds comes first. Outside metals each face has its own zero, its vacuum level, so a change of binding energy between faces includes that of their potentials, and spectra wouldn't show it as it stands. Members can differ in their site and coverage, and their own records have the known errors."], "members": [{"member": "Ta(NtBu)(NMe2)3", "note": "1s of N in C10H29N4Ta, bonded to H, 2 C and Ta; its sort is unchecked against measurements", "r²SCAN": 405.49, "HSE06": 405.59, "PBEsol": 405.53}, {"member": "Ta(NMe2)5", "note": "1s of N in C10H31N5Ta, bonded to H, 2 C and Ta; its sort is unchecked against measurements", "r²SCAN": 405.12, "HSE06": 405.21, "PBEsol": 405.14}], "agreement": {"margin": 0.1, "all methods": {"on_each_member's_sign": {"agree": 2, "disagree": 0}, "on_each_pair's_order": {"agree": 1, "disagree": 0}}, "HSE06 against r²SCAN": {"on_each_member's_sign": {"agree": 2, "disagree": 0}, "on_each_pair's_order": {"agree": 1, "disagree": 0}, "mean_difference": 0.095, "mean_absolute_difference_as_percent_of_the_mean_size": 0.0, "mean_absolute_difference_in_changes_between_members_as_percent_of_their_mean_size": 2.7}, "PBEsol against r²SCAN": {"on_each_member's_sign": {"agree": 2, "disagree": 0}, "on_each_pair's_order": {"agree": 1, "disagree": 0}, "mean_difference": 0.03, "mean_absolute_difference_as_percent_of_the_mean_size": 0.0, "mean_absolute_difference_in_changes_between_members_as_percent_of_their_mean_size": 5.4}}}, {"quantity": "C 1s binding energy from the clean face's vacuum level, in eV", "methods_and_checks": ["Plane-wave PAW DFT in VASP 6.6.1, as the difference of total energies with and without a core hole, corrected on a surface for the hole's periodic images. Each functional takes the same structure, which r²SCAN+rVV10 in our DFT code relaxed, mostly from a learned potential's proposal. Each element's binding energies are tied to one measured line, so the functionals' agreement on their size shows little, and it's their changes between members that test them. The runs have a frozen core, and on our test molecules r²SCAN's 2p shifts of Al, Si, P and S were on average 6 to 7% larger than all-electron PySCF's, by up to 0.6 eV, and some metals' were off by as large a share or more. A small shift whose initial- and final-state parts nearly cancel can be off by a larger one. A member with unlike atoms of an element gives the sort that its note names. Unless the quantity names an element, that atom can be of another element from one member to the next, as the one that binds comes first. Outside metals each face has its own zero, its vacuum level, so a change of binding energy between faces includes that of their potentials, and spectra wouldn't show it as it stands. Members can differ in their site and coverage, and their own records have the known errors."], "members": [{"member": "Ta(NtBu)(NMe2)3", "note": "1s of C in C10H29N4Ta, bonded to 3 H and N; its sort is unchecked against measurements", "r²SCAN": 291.59, "HSE06": 291.63, "PBEsol": 291.54}, {"member": "Ta(NMe2)5", "note": "1s of C in C10H31N5Ta, bonded to 3 H and N; its sort is unchecked against measurements", "r²SCAN": 290.88, "HSE06": 290.91, "PBEsol": 290.83}], "agreement": {"margin": 0.1, "all methods": {"on_each_member's_sign": {"agree": 2, "disagree": 0}, "on_each_pair's_order": {"agree": 1, "disagree": 0}}, "HSE06 against r²SCAN": {"on_each_member's_sign": {"agree": 2, "disagree": 0}, "on_each_pair's_order": {"agree": 1, "disagree": 0}, "mean_difference": 0.035, "mean_absolute_difference_as_percent_of_the_mean_size": 0.0, "mean_absolute_difference_in_changes_between_members_as_percent_of_their_mean_size": 1.4}, "PBEsol against r²SCAN": {"on_each_member's_sign": {"agree": 2, "disagree": 0}, "on_each_pair's_order": {"agree": 1, "disagree": 0}, "mean_difference": -0.05, "mean_absolute_difference_as_percent_of_the_mean_size": 0.0, "mean_absolute_difference_in_changes_between_members_as_percent_of_their_mean_size": 0.0}}}, {"quantity": "shift from the substrate's own line, of a surface atom that the species has changed, in eV", "methods_and_checks": ["Plane-wave PAW DFT in VASP 6.6.1, as the difference of total energies with and without a core hole, corrected on a surface for the hole's periodic images. Each functional takes the same structure, which r²SCAN+rVV10 in our DFT code relaxed, mostly from a learned potential's proposal. Each element's binding energies are tied to one measured line, so the functionals' agreement on their size shows little, and it's their changes between members that test them. The runs have a frozen core, and on our test molecules r²SCAN's 2p shifts of Al, Si, P and S were on average 6 to 7% larger than all-electron PySCF's, by up to 0.6 eV, and some metals' were off by as large a share or more. A small shift whose initial- and final-state parts nearly cancel can be off by a larger one. A member with unlike atoms of an element gives the sort that its note names. Unless the quantity names an element, that atom can be of another element from one member to the next, as the one that binds comes first. Outside metals each face has its own zero, its vacuum level, so a change of binding energy between faces includes that of their potentials, and spectra wouldn't show it as it stands. Members can differ in their site and coverage, and their own records have the known errors."], "members": [{"member": "Ta(NtBu)(NMe2)3", "note": "1s of surface O bonded to Si, and to Ta of the species; its sort is unchecked against measurements", "r²SCAN": -1.27, "HSE06": -1.26, "PBEsol": -1.2}, {"member": "Ta(NMe2)5", "note": "1s of surface O bonded to Si, and to Ta of the species; its sort is unchecked against measurements", "r²SCAN": -1.65, "HSE06": -1.64, "PBEsol": -1.6}], "agreement": {"margin": 0.1, "all methods": {"on_each_member's_sign": {"agree": 2, "disagree": 0}, "on_each_pair's_order": {"agree": 1, "disagree": 0}}, "HSE06 against r²SCAN": {"on_each_member's_sign": {"agree": 2, "disagree": 0}, "on_each_pair's_order": {"agree": 1, "disagree": 0}, "mean_difference": 0.01, "mean_absolute_difference_as_percent_of_the_mean_size": 0.7, "mean_absolute_difference_in_changes_between_members_as_percent_of_their_mean_size": 0.0}, "PBEsol against r²SCAN": {"on_each_member's_sign": {"agree": 2, "disagree": 0}, "on_each_pair's_order": {"agree": 1, "disagree": 0}, "mean_difference": 0.06, "mean_absolute_difference_as_percent_of_the_mean_size": 4.1, "mean_absolute_difference_in_changes_between_members_as_percent_of_their_mean_size": 5.3}}}]}